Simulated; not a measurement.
{"material": "amorphous Si₀.₇Ga₀.₃O₁.₁₃N₀.₄₈ on 4H-SiC", "family": "amorphous insulators on GaN and silicon carbide", "design": {"channel": "4H-SiC", "host": "Si", "guest": "Ga", "share": 0.3, "nitrogen": 0.3}, "what": "one periodic stack of amorphous Si₀.₇Ga₀.₃O₁.₁₃N₀.₄₈ and 4H-SiC(0001), with two interfaces", "formula": "Ga14C120H24N26O60Si153", "method": "Quenched from the melt with the learned potential PET-MAD, and partly relaxed in r²SCAN with the channel's inner planes held. The barriers use this stack's line-up, HSE06 edges for the channel, and dielectric-dependent PBE0 edges for the vibrating glass. The channel is two mirrored halves, whose backs are capped with hydrogen and face each other across a gap.", "check_against_measurements": {"summary": "Barriers for holes were compared with 18 photoemission values from three groups, mostly of simple oxides on GaN. A change of insulator within one group's values was 0.63 eV off, against 1.03 eV for predicting no change, but among the metal oxides alone it was hardly better than predicting no change. Barriers for electrons failed the same check (1.6 eV off, no better than no change), and oxynitrides, the interface's own dipole and the other properties are unchecked.", "properties": {"barrier for holes": {"bar": "missed, with an error in a change of 0.63 eV, where 0.5 was allowed and predicting no change gives 1.03", "least_change_taken_as_resolved": "0.65 eV"}}, "failed": {"barrier for electrons": "an error in a change of 1.63 eV, against a bar of 0.50 and 1.60 for predicting no change"}}, "known_limit": "Against 12 measured cases on GaN and SiC, ten of this method's conduction edges were within about 0.8 eV, as often high as low. MgO's was about 3 eV too low, and that of an oxide of Al and Ti 1.5 eV too high. So a change in the barrier for electrons between insulators was no better than predicting none.", "caveats": ["By our own rule, a cell is partly crystallised if its cations' strongest Bragg peak is over half a perfect crystal's. Glassy ones have 0.15 to 0.4 of it, and some lie between.", "The hybrid's gaps of these glasses can miss those of real films by about 2 eV either way. Silica's is 9.9 eV against a measured 8.9 (Afanas'ev and Stesmans, 2000), and MgO's barriers on GaN are 2.3 eV for holes and 0.1 for electrons, against a measured 1.2 and 2.8 (Supardan and colleagues, 2019)."], "against_photoemission": "This very pair wasn't compared. In the check's SiO₂ on 4H-SiC, the insulator's conduction edge over the channel's valence edge is 0.13 eV above one group's measured value, and the barrier for holes is 0.88 eV above one group's measured value. Nitrogen moves the valence edge, and this design may miss by another amount.", "quench_ps": 13.8, "partly_crystallised": false, "strongest_bragg_peak_of_the_cations": 0.207, "barriers_ev": {"electrons": 1.085, "holes": 1.77}, "r2scan_gap_at_one_k_point_ev": 0.014, "largest_force_left_ev_angstrom": 0.076, "structure_from_learned_potential": {"lattice_angstrom": [[9.228, 5.328, 0.0], [-9.228, 5.328, 0.0], [0.0, 0.0, 46.825]], "sites_fractional": [["Si", 0.9994, 0.5178, 0.588], ["Si", 0.1714, 0.8422, 0.5851], ["Si", 0.0001, 0.0001, 0.5846], ["Si", 0.1676, 0.3354, 0.5877], ["Si", 0.3324, 0.6682, 0.5838], ["Si", 0.3397, 0.1701, 0.5828], ["Si", 0.5009, 0.5007, 0.587], ["Si", 0.6709, 0.8378, 0.5862], ["Si", 0.5019, 0.0021, 0.5843], ["Si", 0.6648, 0.3316, 0.5837], ["Si", 0.8221, 0.6627, 0.5848], ["Si", 0.8314, 0.1679, 0.5866], ["C", 0.1666, 0.6731, 0.5717], ["C", 0.3363, 0.0024, 0.5701], ["C", 0.168, 0.1689, 0.5727], ["C", 0.3329, 0.4979, 0.5724], ["C", 0.5029, 0.836, 0.5719], ["C", 0.5026, 0.3386, 0.5706], ["C", 0.6623, 0.6689, 0.5715], ["C", 0.8372, 0.0048, 0.5716], ["C", 0.6688, 0.1679, 0.5706], ["C", 0.8301, 0.5006, 0.5718], ["C", 0.9967, 0.8308, 0.5725], ["C", 0.0006, 0.341, 0.5757], ["Si", 0.1661, 0.6677, 0.5317], ["Si", 0.3341, 0.9999, 0.5308], ["Si", 0.1667, 0.1676, 0.5318], ["Si", 0.3334, 0.4989, 0.532], ["Si", 0.5009, 0.834, 0.5317], ["Si", 0.5007, 0.3349, 0.531], ["Si", 0.6652, 0.667, 0.5316], ["Si", 0.8338, 0.0008, 0.5316], ["Si", 0.6672, 0.1666, 0.5311], ["Si", 0.833, 0.5, 0.5316], ["Si", 0.999, 0.8324, 0.5318], ["Si", 0.0001, 0.3353, 0.533], ["C", 0.1667, 0.5, 0.5182], ["C", 0.3333, 0.8333, 0.5182], ["C", 0.1667, 1.0, 0.5182], ["C", 0.3333, 0.3333, 0.5182], ["C", 0.5, 0.6667, 0.5182], ["C", 0.5, 0.1667, 0.5182], ["C", 0.6667, 0.5, 0.5182], ["C", 0.8333, 0.8333, 0.5182], ["C", 0.6667, 1.0, 0.5182], ["C", 0.8333, 0.3333, 0.5182], ["C", 0.0, 0.6667, 0.5182], ["C", 0.0, 0.1667, 0.5182], ["Si", 0.1667, 0.5, 0.4777], ["Si", 0.3333, 0.8333, 0.4777], ["Si", 0.1667, 1.0, 0.4777], ["Si", 0.3333, 0.3333, 0.4777], ["Si", 0.5, 0.6667, 0.4777], ["Si", 0.5, 0.1667, 0.4777], ["Si", 0.6667, 0.5, 0.4777], ["Si", 0.8333, 0.8333, 0.4777], ["Si", 0.6667, 1.0, 0.4777], ["Si", 0.8333, 0.3333, 0.4777], ["Si", 0.0, 0.6667, 0.4777], ["Si", 0.0, 0.1667, 0.4777], ["C", 0.1667, 0.6667, 0.4642], ["C", 0.3333, 0.0, 0.4642], ["C", 0.1667, 0.1667, 0.4642], ["C", 0.3333, 0.5, 0.4642], ["C", 0.5, 0.8333, 0.4642], ["C", 0.5, 0.3333, 0.4642], ["C", 0.6667, 0.6667, 0.4642], ["C", 0.8333, 0.0, 0.4642], ["C", 0.6667, 0.1667, 0.4642], ["C", 0.8333, 0.5, 0.4642], ["C", 0.0, 0.8333, 0.4642], ["C", 0.0, 0.3333, 0.4642], ["Si", 0.1667, 0.6667, 0.4239], ["Si", 0.3333, 0.0, 0.4239], ["Si", 0.1667, 0.1667, 0.4239], ["Si", 0.3333, 0.5, 0.4239], ["Si", 0.5, 0.8333, 0.4239], ["Si", 0.5, 0.3333, 0.4239], ["Si", 0.6667, 0.6667, 0.4239], ["Si", 0.8333, 0.0, 0.4239], ["Si", 0.6667, 0.1667, 0.4239], ["Si", 0.8333, 0.5, 0.4239], ["Si", 0.0, 0.8333, 0.4239], ["Si", 0.0, 0.3333, 0.4239], ["C", 1.0, 0.5, 0.4106], ["C", 0.1667, 0.8333, 0.4106], ["C", 0.0, 0.0, 0.4106], ["C", 0.1667, 0.3333, 0.4106], ["C", 0.3333, 0.6667, 0.4106], ["C", 0.3333, 0.1667, 0.4106], ["C", 0.5, 0.5, 0.4106], ["C", 0.6667, 0.8333, 0.4106], ["C", 0.5, 1.0, 0.4106], ["C", 0.6667, 0.3333, 0.4106], ["C", 0.8333, 0.6667, 0.4106], ["C", 0.8333, 0.1667, 0.4106], ["Si", 1.0, 0.5, 0.3702], ["Si", 0.1667, 0.8333, 0.3702], ["Si", 0.0, 0.0, 0.3702], ["Si", 0.1667, 0.3333, 0.3702], ["Si", 0.3333, 0.6667, 0.3702], ["Si", 0.3333, 0.1667, 0.3702], ["Si", 0.5, 0.5, 0.3702], ["Si", 0.6667, 0.8333, 0.3702], ["Si", 0.5, 1.0, 0.3702], ["Si", 0.6667, 0.3333, 0.3702], ["Si", 0.8333, 0.6667, 0.3702], ["Si", 0.8333, 0.1667, 0.3702], ["C", 0.1667, 0.6667, 0.3567], ["C", 0.3333, 0.0, 0.3567], ["C", 0.1667, 0.1667, 0.3567], ["C", 0.3333, 0.5, 0.3567], ["C", 0.5, 0.8333, 0.3567], ["C", 0.5, 0.3333, 0.3567], ["C", 0.6667, 0.6667, 0.3567], ["C", 0.8333, 0.0, 0.3567], ["C", 0.6667, 0.1667, 0.3567], ["C", 0.8333, 0.5, 0.3567], ["C", 0.0, 0.8333, 0.3567], ["C", 0.0, 0.3333, 0.3567], ["H", 0.1667, 0.6667, 0.3338], ["H", 0.3333, 0.0, 0.3338], ["H", 0.1667, 0.1667, 0.3338], ["H", 0.3333, 0.5, 0.3338], ["H", 0.5, 0.8333, 0.3338], ["H", 0.5, 0.3333, 0.3338], ["H", 0.6667, 0.6667, 0.3338], ["H", 0.8333, 0.0, 0.3338], ["H", 0.6667, 0.1667, 0.3338], ["H", 0.8333, 0.5, 0.3338], ["H", 0.0, 0.8333, 0.3338], ["H", 0.0, 0.3333, 0.3338], ["Si", 0.9999, 0.5015, 0.9987], ["Si", 0.1753, 0.8408, 0.9973], ["Si", 0.9984, 0.0014, 0.9999], ["Si", 0.1621, 0.3292, 0.9984], ["Si", 0.3331, 0.6652, 0.0013], ["Si", 0.3329, 0.1716, 0.9998], ["Si", 0.5038, 0.5046, 0.0009], ["Si", 0.6662, 0.8333, 0.0006], ["Si", 0.501, 0.0054, 0.0008], ["Si", 0.6681, 0.3378, 0.9989], ["Si", 0.8348, 0.6705, 0.9944], ["Si", 0.8305, 0.1686, 0.0012], ["C", 0.1684, 0.6706, 0.0122], ["C", 0.3349, 0.0046, 0.0133], ["C", 0.165, 0.1679, 0.0135], ["C", 0.3304, 0.4969, 0.0132], ["C", 0.4987, 0.8353, 0.0134], ["C", 0.5013, 0.3369, 0.0131], ["C", 0.67, 0.6698, 0.0136], ["C", 0.8314, 0.0, 0.0138], ["C", 0.6657, 0.1696, 0.0139], ["C", 0.835, 0.5041, 0.0119], ["C", 0.0046, 0.8359, 0.0107], ["C", 0.0006, 0.335, 0.0134], ["Si", 0.1666, 0.6677, 0.0532], ["Si", 0.3331, 0.0005, 0.0536], ["Si", 0.1662, 0.1672, 0.0536], ["Si", 0.332, 0.4986, 0.0537], ["Si", 0.4997, 0.8337, 0.0539], ["Si", 0.5006, 0.3342, 0.0535], ["Si", 0.6683, 0.6672, 0.0534], ["Si", 0.833, 0.9995, 0.0539], ["Si", 0.6666, 0.1674, 0.0539], ["Si", 0.8336, 0.5013, 0.0525], ["Si", 0.0007, 0.8332, 0.0523], ["Si", 0.0005, 0.3338, 0.0536], ["C", 0.1667, 0.5, 0.0671], ["C", 0.3333, 0.8333, 0.0671], ["C", 0.1667, 1.0, 0.0671], ["C", 0.3333, 0.3333, 0.0671], ["C", 0.5, 0.6667, 0.0671], ["C", 0.5, 0.1667, 0.0671], ["C", 0.6667, 0.5, 0.0671], ["C", 0.8333, 0.8333, 0.0671], ["C", 0.6667, 1.0, 0.0671], ["C", 0.8333, 0.3333, 0.0671], ["C", 0.0, 0.6667, 0.0671], ["C", 0.0, 0.1667, 0.0671], ["Si", 0.1667, 0.5, 0.1075], ["Si", 0.3333, 0.8333, 0.1075], ["Si", 0.1667, 1.0, 0.1075], ["Si", 0.3333, 0.3333, 0.1075], ["Si", 0.5, 0.6667, 0.1075], ["Si", 0.5, 0.1667, 0.1075], ["Si", 0.6667, 0.5, 0.1075], ["Si", 0.8333, 0.8333, 0.1075], ["Si", 0.6667, 1.0, 0.1075], ["Si", 0.8333, 0.3333, 0.1075], ["Si", 0.0, 0.6667, 0.1075], ["Si", 0.0, 0.1667, 0.1075], ["C", 0.1667, 0.6667, 0.121], ["C", 0.3333, 0.0, 0.121], ["C", 0.1667, 0.1667, 0.121], ["C", 0.3333, 0.5, 0.121], ["C", 0.5, 0.8333, 0.121], ["C", 0.5, 0.3333, 0.121], ["C", 0.6667, 0.6667, 0.121], ["C", 0.8333, 0.0, 0.121], ["C", 0.6667, 0.1667, 0.121], ["C", 0.8333, 0.5, 0.121], ["C", 0.0, 0.8333, 0.121], ["C", 0.0, 0.3333, 0.121], ["Si", 0.1667, 0.6667, 0.1613], ["Si", 0.3333, 0.0, 0.1613], ["Si", 0.1667, 0.1667, 0.1613], ["Si", 0.3333, 0.5, 0.1613], ["Si", 0.5, 0.8333, 0.1613], ["Si", 0.5, 0.3333, 0.1613], ["Si", 0.6667, 0.6667, 0.1613], ["Si", 0.8333, 0.0, 0.1613], ["Si", 0.6667, 0.1667, 0.1613], ["Si", 0.8333, 0.5, 0.1613], ["Si", 0.0, 0.8333, 0.1613], ["Si", 0.0, 0.3333, 0.1613], ["C", 1.0, 0.5, 0.1746], ["C", 0.1667, 0.8333, 0.1746], ["C", 0.0, 0.0, 0.1746], ["C", 0.1667, 0.3333, 0.1746], ["C", 0.3333, 0.6667, 0.1746], ["C", 0.3333, 0.1667, 0.1746], ["C", 0.5, 0.5, 0.1746], ["C", 0.6667, 0.8333, 0.1746], ["C", 0.5, 1.0, 0.1746], ["C", 0.6667, 0.3333, 0.1746], ["C", 0.8333, 0.6667, 0.1746], ["C", 0.8333, 0.1667, 0.1746], ["Si", 1.0, 0.5, 0.2151], ["Si", 0.1667, 0.8333, 0.2151], ["Si", 0.0, 0.0, 0.2151], ["Si", 0.1667, 0.3333, 0.2151], ["Si", 0.3333, 0.6667, 0.2151], ["Si", 0.3333, 0.1667, 0.2151], ["Si", 0.5, 0.5, 0.2151], ["Si", 0.6667, 0.8333, 0.2151], ["Si", 0.5, 1.0, 0.2151], ["Si", 0.6667, 0.3333, 0.2151], ["Si", 0.8333, 0.6667, 0.2151], ["Si", 0.8333, 0.1667, 0.2151], ["C", 0.1667, 0.6667, 0.2286], ["C", 0.3333, 0.0, 0.2286], ["C", 0.1667, 0.1667, 0.2286], ["C", 0.3333, 0.5, 0.2286], ["C", 0.5, 0.8333, 0.2286], ["C", 0.5, 0.3333, 0.2286], ["C", 0.6667, 0.6667, 0.2286], ["C", 0.8333, 0.0, 0.2286], ["C", 0.6667, 0.1667, 0.2286], ["C", 0.8333, 0.5, 0.2286], ["C", 0.0, 0.8333, 0.2286], ["C", 0.0, 0.3333, 0.2286], ["H", 0.1667, 0.6667, 0.2514], ["H", 0.3333, 0.0, 0.2514], ["H", 0.1667, 0.1667, 0.2514], ["H", 0.3333, 0.5, 0.2514], ["H", 0.5, 0.8333, 0.2514], ["H", 0.5, 0.3333, 0.2514], ["H", 0.6667, 0.6667, 0.2514], ["H", 0.8333, 0.0, 0.2514], ["H", 0.6667, 0.1667, 0.2514], ["H", 0.8333, 0.5, 0.2514], ["H", 0.0, 0.8333, 0.2514], ["H", 0.0, 0.3333, 0.2514], ["Si", 0.66, 0.3889, 0.7457], ["Si", 0.71, 0.9123, 0.7396], ["Ga", 0.3933, 0.2989, 0.8507], ["N", 0.3462, 0.9037, 0.7559], ["N", 0.1928, 0.0906, 0.6612], ["O", 0.3156, 0.0667, 0.713], ["O", 0.7633, 0.2423, 0.6762], ["O", 0.7869, 0.7204, 0.7942], ["O", 0.5243, 0.626, 0.7739], ["O", 0.5022, 0.0165, 0.9647], ["N", 0.8287, 0.1666, 0.9648], ["N", 0.5001, 0.4971, 0.6245], ["N", 0.5179, 0.2808, 0.8181], ["Ga", 0.2723, 0.2384, 0.9353], ["Ga", 0.7016, 0.4417, 0.8113], ["Ga", 0.5996, 0.1618, 0.8362], ["Si", 0.5033, 0.1488, 0.8943], ["N", 0.2865, 0.8039, 0.8144], ["O", 0.063, 0.7745, 0.7838], ["O", 0.9356, 0.0968, 0.8141], ["Si", 0.5299, 0.4574, 0.8953], ["N", 0.3397, 0.6197, 0.6723], ["Si", 0.423, 0.0563, 0.7365], ["O", 0.1575, 0.1038, 0.9091], ["Si", 0.371, 0.7086, 0.9044], ["O", 0.6554, 0.1788, 0.9087], ["O", 0.2494, 0.6099, 0.7741], ["O", 0.8429, 0.8924, 0.7244], ["Si", 0.9333, 0.0514, 0.7093], ["O", 0.012, 0.9053, 0.8265], ["O", 0.6556, 0.6856, 0.667], ["O", 0.3947, 0.8535, 0.9199], ["O", 0.1741, 0.7744, 0.8752], ["O", 0.6453, 0.3127, 0.6185], ["Ga", 0.6937, 0.1967, 0.9458], ["Si", 0.6598, 0.9983, 0.6353], ["Si", 0.9423, 0.6136, 0.6521], ["O", 0.1771, 0.3377, 0.6236], ["O", 0.3063, 0.4369, 0.7363], ["O", 0.4926, 0.6789, 0.919], ["O", 0.0609, 0.5114, 0.8148], ["Si", 0.2325, 0.6272, 0.8085], ["N", 0.194, 0.5796, 0.9092], ["O", 0.6372, 0.816, 0.9656], ["N", 0.7135, 0.9158, 0.7763], ["O", 0.8092, 0.1472, 0.6215], ["Si", 0.6521, 0.7524, 0.7936], ["O", 0.9254, 0.1105, 0.9178], ["N", 0.6868, 0.8628, 0.6223], ["O", 0.3544, 0.3102, 0.6942], ["O", 0.3462, 0.6506, 0.9652], ["Ga", 0.3632, 0.7507, 0.7404], ["Si", 0.3343, 0.1554, 0.6837], ["O", 0.1873, 0.8815, 0.6192], ["N", 0.5132, 0.3006, 0.8812], ["N", 0.6309, 0.9603, 0.6707], ["N", 0.5468, 0.7971, 0.7248], ["O", 0.3182, 0.6566, 0.6174], ["O", 0.7807, 0.645, 0.6188], ["N", 0.7592, 0.499, 0.6631], ["O", 0.3197, 0.5656, 0.8261], ["N", 0.1976, 0.6214, 0.7196], ["Si", 0.0772, 0.6292, 0.8934], ["O", 0.6608, 0.0483, 0.8202], ["O", 0.7848, 0.3462, 0.8323], ["N", 0.0014, 0.5285, 0.6758], ["O", 0.6887, 0.5747, 0.9076], ["O", 0.9898, 0.5706, 0.6204], ["O", 0.3958, 0.4045, 0.9176], ["Si", 0.361, 0.9493, 0.9421], ["Si", 0.037, 0.0655, 0.8366], ["Si", 0.6815, 0.0944, 0.6951], ["O", 0.3262, 0.17, 0.9658], ["O", 0.3814, 0.3456, 0.7792], ["Si", 0.2456, 0.889, 0.7867], ["O", 0.7485, 0.4574, 0.7744], ["Si", 0.1678, 0.5404, 0.6872], ["O", 0.3669, 0.168, 0.6167], ["O", 0.5028, 0.5256, 0.9661], ["N", 0.1268, 0.3547, 0.6861], ["N", 0.4794, 0.5044, 0.8625], ["O", 0.0175, 0.5044, 0.9644], ["N", 0.7712, 0.3776, 0.7221], ["O", 0.9899, 0.0245, 0.9654], ["O", 0.8137, 0.2057, 0.7781], ["O", 0.8997, 0.8463, 0.9098], ["O", 0.422, 0.7359, 0.87], ["Si", 0.5044, 0.1691, 0.6324], ["N", 0.2713, 0.0528, 0.7905], ["O", 0.5517, 0.0721, 0.7159], ["Ga", 0.1539, 0.4884, 0.9444], ["Si", 0.2236, 0.3196, 0.7106], ["N", 0.468, 0.0484, 0.8638], ["Ga", 0.1047, 0.2125, 0.6571], ["Ga", 0.8223, 0.8526, 0.6517], ["O", 0.479, 0.1802, 0.6661], ["Si", 0.4593, 0.6339, 0.8474], ["N", 0.8037, 0.0975, 0.7214], ["Ga", 0.8723, 0.2852, 0.7435], ["Si", 0.9647, 0.1501, 0.9508], ["Si", 0.4052, 0.213, 0.7888], ["Ga", 0.3307, 0.87, 0.8524], ["O", 0.2172, 0.8594, 0.9621], ["O", 0.9263, 0.0392, 0.6738], ["N", 0.9736, 0.7897, 0.6566], ["N", 0.1402, 0.3096, 0.9587], ["Si", 0.506, 0.667, 0.9529], ["O", 0.9622, 0.0332, 0.8676], ["O", 0.0107, 0.9969, 0.62], ["Si", 0.9405, 0.4898, 0.8379], ["N", 0.8307, 0.6806, 0.9598], ["Si", 0.1057, 0.9388, 0.641], ["Si", 0.7871, 0.0739, 0.7984], ["Si", 0.8182, 0.4111, 0.6865], ["Ga", 0.1012, 0.4953, 0.7486], ["Si", 0.6572, 0.5605, 0.6453], ["O", 0.0968, 0.1555, 0.7214], ["O", 0.5938, 0.7431, 0.8259], ["Si", 0.8432, 0.6854, 0.9247], ["O", 0.6629, 0.3266, 0.9646], ["N", 0.5195, 0.0217, 0.6212], ["Si", 0.9885, 0.016, 0.9012], ["O", 0.8843, 0.6076, 0.8267], ["O", 0.5121, 0.216, 0.7564], ["O", 0.2048, 0.1923, 0.8381], ["O", 0.9846, 0.4998, 0.8701], ["O", 0.9611, 0.6384, 0.9133], ["Ga", 0.5221, 0.762, 0.685], ["Si", 0.9459, 0.7639, 0.8072], ["Si", 0.4481, 0.4751, 0.7564], ["O", 0.5694, 0.4682, 0.7362], ["O", 0.3815, 0.0759, 0.9203], ["Ga", 0.3564, 0.5374, 0.6391]]}, "structure_after_r2scan": {"lattice_angstrom": [[9.228, 5.328, 0.0], [-9.228, 5.328, 0.0], [0.0, 0.0, 46.825]], "sites_fractional": [["Si", 0.9982, 0.5133, 0.5879], ["Si", 0.1705, 0.8391, 0.5848], ["Si", 0.9997, 0.9976, 0.5847], ["Si", 0.1659, 0.3319, 0.5874], ["Si", 0.3318, 0.6658, 0.5845], ["Si", 0.3391, 0.1671, 0.583], ["Si", 0.5004, 0.4969, 0.5867], ["Si", 0.6697, 0.8343, 0.5859], ["Si", 0.5008, 0.999, 0.5842], ["Si", 0.6643, 0.3288, 0.5838], ["Si", 0.8219, 0.6603, 0.5847], ["Si", 0.8301, 0.1643, 0.5867], ["C", 0.1662, 0.6701, 0.5722], ["C", 0.3352, 0.9999, 0.5702], ["C", 0.1674, 0.1662, 0.573], ["C", 0.3321, 0.4959, 0.5727], ["C", 0.5013, 0.8326, 0.572], ["C", 0.5018, 0.3353, 0.5707], ["C", 0.662, 0.6659, 0.5715], ["C", 0.8366, 0.0022, 0.5718], ["C", 0.6682, 0.1655, 0.5708], ["C", 0.8297, 0.4983, 0.572], ["C", 0.996, 0.8287, 0.5727], ["C", 0.9991, 0.3379, 0.576], ["Si", 0.1662, 0.6673, 0.5318], ["Si", 0.3341, 0.9996, 0.5308], ["Si", 0.1668, 0.1671, 0.5318], ["Si", 0.3333, 0.4986, 0.532], ["Si", 0.5005, 0.8334, 0.5317], ["Si", 0.5005, 0.3343, 0.531], ["Si", 0.6652, 0.6664, 0.5315], ["Si", 0.8338, 0.0004, 0.5317], ["Si", 0.6672, 0.1663, 0.5312], ["Si", 0.8327, 0.4994, 0.5316], ["Si", 0.9987, 0.8319, 0.5317], ["Si", 0.9997, 0.3345, 0.5329], ["C", 0.1667, 0.5, 0.5182], ["C", 0.3333, 0.8333, 0.5182], ["C", 0.1667, 1.0, 0.5182], ["C", 0.3333, 0.3333, 0.5182], ["C", 0.5, 0.6667, 0.5182], ["C", 0.5, 0.1667, 0.5182], ["C", 0.6667, 0.5, 0.5182], ["C", 0.8333, 0.8333, 0.5182], ["C", 0.6667, 1.0, 0.5182], ["C", 0.8333, 0.3333, 0.5182], ["C", 0.0, 0.6667, 0.5182], ["C", 0.0, 0.1667, 0.5182], ["Si", 0.1667, 0.5, 0.4777], ["Si", 0.3333, 0.8333, 0.4777], ["Si", 0.1667, 1.0, 0.4777], ["Si", 0.3333, 0.3333, 0.4777], ["Si", 0.5, 0.6667, 0.4777], ["Si", 0.5, 0.1667, 0.4777], ["Si", 0.6667, 0.5, 0.4777], ["Si", 0.8333, 0.8333, 0.4777], ["Si", 0.6667, 1.0, 0.4777], ["Si", 0.8333, 0.3333, 0.4777], ["Si", 0.0, 0.6667, 0.4777], ["Si", 0.0, 0.1667, 0.4777], ["C", 0.1667, 0.6667, 0.4642], ["C", 0.3333, 0.0, 0.4642], ["C", 0.1667, 0.1667, 0.4642], ["C", 0.3333, 0.5, 0.4642], ["C", 0.5, 0.8333, 0.4642], ["C", 0.5, 0.3333, 0.4642], ["C", 0.6667, 0.6667, 0.4642], ["C", 0.8333, 0.0, 0.4642], ["C", 0.6667, 0.1667, 0.4642], ["C", 0.8333, 0.5, 0.4642], ["C", 0.0, 0.8333, 0.4642], ["C", 0.0, 0.3333, 0.4642], ["Si", 0.1667, 0.6667, 0.4239], ["Si", 0.3333, 0.0, 0.4239], ["Si", 0.1667, 0.1667, 0.4239], ["Si", 0.3333, 0.5, 0.4239], ["Si", 0.5, 0.8333, 0.4239], ["Si", 0.5, 0.3333, 0.4239], ["Si", 0.6667, 0.6667, 0.4239], ["Si", 0.8333, 0.0, 0.4239], ["Si", 0.6667, 0.1667, 0.4239], ["Si", 0.8333, 0.5, 0.4239], ["Si", 0.0, 0.8333, 0.4239], ["Si", 0.0, 0.3333, 0.4239], ["C", 1.0, 0.5, 0.4106], ["C", 0.1667, 0.8333, 0.4106], ["C", 0.0, 0.0, 0.4106], ["C", 0.1667, 0.3333, 0.4106], ["C", 0.3333, 0.6667, 0.4106], ["C", 0.3333, 0.1667, 0.4106], ["C", 0.5, 0.5, 0.4106], ["C", 0.6667, 0.8333, 0.4106], ["C", 0.5, 1.0, 0.4106], ["C", 0.6667, 0.3333, 0.4106], ["C", 0.8333, 0.6667, 0.4106], ["C", 0.8333, 0.1667, 0.4106], ["Si", 1.0, 0.5, 0.3702], ["Si", 0.1667, 0.8333, 0.3702], ["Si", 0.0, 0.0, 0.3702], ["Si", 0.1667, 0.3333, 0.3702], ["Si", 0.3333, 0.6667, 0.3702], ["Si", 0.3333, 0.1667, 0.3702], ["Si", 0.5, 0.5, 0.3702], ["Si", 0.6667, 0.8333, 0.3702], ["Si", 0.5, 1.0, 0.3702], ["Si", 0.6667, 0.3333, 0.3702], ["Si", 0.8333, 0.6667, 0.3702], ["Si", 0.8333, 0.1667, 0.3702], ["C", 0.1667, 0.6667, 0.3567], ["C", 0.3333, 0.0, 0.3567], ["C", 0.1667, 0.1667, 0.3567], ["C", 0.3333, 0.5, 0.3567], ["C", 0.5, 0.8333, 0.3567], ["C", 0.5, 0.3333, 0.3567], ["C", 0.6667, 0.6667, 0.3567], ["C", 0.8333, 0.0, 0.3567], ["C", 0.6667, 0.1667, 0.3567], ["C", 0.8333, 0.5, 0.3567], ["C", 0.0, 0.8333, 0.3567], ["C", 0.0, 0.3333, 0.3567], ["H", 0.1667, 0.6667, 0.3338], ["H", 0.3333, 0.0, 0.3338], ["H", 0.1667, 0.1667, 0.3338], ["H", 0.3333, 0.5, 0.3338], ["H", 0.5, 0.8333, 0.3338], ["H", 0.5, 0.3333, 0.3338], ["H", 0.6667, 0.6667, 0.3338], ["H", 0.8333, 0.0, 0.3338], ["H", 0.6667, 0.1667, 0.3338], ["H", 0.8333, 0.5, 0.3338], ["H", 0.0, 0.8333, 0.3338], ["H", 0.0, 0.3333, 0.3338], ["Si", 0.0008, 0.4998, 0.999], ["Si", 0.1761, 0.8386, 0.9976], ["Si", 0.9979, 0.0008, 0.0002], ["Si", 0.1617, 0.327, 0.9987], ["Si", 0.3327, 0.6634, 0.0016], ["Si", 0.3322, 0.1691, 0.0001], ["Si", 0.5022, 0.5018, 0.0012], ["Si", 0.665, 0.8318, 0.0008], ["Si", 0.5003, 0.0031, 0.0011], ["Si", 0.6666, 0.3345, 0.9991], ["Si", 0.8339, 0.6676, 0.9958], ["Si", 0.8303, 0.167, 0.0012], ["C", 0.168, 0.6688, 0.0124], ["C", 0.3347, 0.0028, 0.0135], ["C", 0.1647, 0.1658, 0.0137], ["C", 0.3299, 0.4952, 0.0134], ["C", 0.4982, 0.8337, 0.0135], ["C", 0.5007, 0.335, 0.0131], ["C", 0.6695, 0.6679, 0.0137], ["C", 0.8306, 0.9982, 0.0139], ["C", 0.6653, 0.1674, 0.014], ["C", 0.8345, 0.5012, 0.012], ["C", 0.0043, 0.8346, 0.0105], ["C", 0.0001, 0.3332, 0.0136], ["Si", 0.1667, 0.6674, 0.0533], ["Si", 0.3332, 0.0003, 0.0537], ["Si", 0.1662, 0.167, 0.0537], ["Si", 0.3317, 0.498, 0.0538], ["Si", 0.4996, 0.8335, 0.054], ["Si", 0.5005, 0.3338, 0.0535], ["Si", 0.6682, 0.6669, 0.0536], ["Si", 0.8326, 0.9992, 0.0539], ["Si", 0.6664, 0.167, 0.054], ["Si", 0.8334, 0.5007, 0.0528], ["Si", 0.0007, 0.833, 0.0525], ["Si", 0.0005, 0.3335, 0.0536], ["C", 0.1667, 0.5, 0.0671], ["C", 0.3333, 0.8333, 0.0671], ["C", 0.1667, 1.0, 0.0671], ["C", 0.3333, 0.3333, 0.0671], ["C", 0.5, 0.6667, 0.0671], ["C", 0.5, 0.1667, 0.0671], ["C", 0.6667, 0.5, 0.0671], ["C", 0.8333, 0.8333, 0.0671], ["C", 0.6667, 1.0, 0.0671], ["C", 0.8333, 0.3333, 0.0671], ["C", 0.0, 0.6667, 0.0671], ["C", 0.0, 0.1667, 0.0671], ["Si", 0.1667, 0.5, 0.1075], ["Si", 0.3333, 0.8333, 0.1075], ["Si", 0.1667, 1.0, 0.1075], ["Si", 0.3333, 0.3333, 0.1075], ["Si", 0.5, 0.6667, 0.1075], ["Si", 0.5, 0.1667, 0.1075], ["Si", 0.6667, 0.5, 0.1075], ["Si", 0.8333, 0.8333, 0.1075], ["Si", 0.6667, 1.0, 0.1075], ["Si", 0.8333, 0.3333, 0.1075], ["Si", 0.0, 0.6667, 0.1075], ["Si", 0.0, 0.1667, 0.1075], ["C", 0.1667, 0.6667, 0.121], ["C", 0.3333, 0.0, 0.121], ["C", 0.1667, 0.1667, 0.121], ["C", 0.3333, 0.5, 0.121], ["C", 0.5, 0.8333, 0.121], ["C", 0.5, 0.3333, 0.121], ["C", 0.6667, 0.6667, 0.121], ["C", 0.8333, 0.0, 0.121], ["C", 0.6667, 0.1667, 0.121], ["C", 0.8333, 0.5, 0.121], ["C", 0.0, 0.8333, 0.121], ["C", 0.0, 0.3333, 0.121], ["Si", 0.1667, 0.6667, 0.1613], ["Si", 0.3333, 0.0, 0.1613], ["Si", 0.1667, 0.1667, 0.1613], ["Si", 0.3333, 0.5, 0.1613], ["Si", 0.5, 0.8333, 0.1613], ["Si", 0.5, 0.3333, 0.1613], ["Si", 0.6667, 0.6667, 0.1613], ["Si", 0.8333, 0.0, 0.1613], ["Si", 0.6667, 0.1667, 0.1613], ["Si", 0.8333, 0.5, 0.1613], ["Si", 0.0, 0.8333, 0.1613], ["Si", 0.0, 0.3333, 0.1613], ["C", 1.0, 0.5, 0.1746], ["C", 0.1667, 0.8333, 0.1746], ["C", 0.0, 0.0, 0.1746], ["C", 0.1667, 0.3333, 0.1746], ["C", 0.3333, 0.6667, 0.1746], ["C", 0.3333, 0.1667, 0.1746], ["C", 0.5, 0.5, 0.1746], ["C", 0.6667, 0.8333, 0.1746], ["C", 0.5, 1.0, 0.1746], ["C", 0.6667, 0.3333, 0.1746], ["C", 0.8333, 0.6667, 0.1746], ["C", 0.8333, 0.1667, 0.1746], ["Si", 1.0, 0.5, 0.2151], ["Si", 0.1667, 0.8333, 0.2151], ["Si", 0.0, 0.0, 0.2151], ["Si", 0.1667, 0.3333, 0.2151], ["Si", 0.3333, 0.6667, 0.2151], ["Si", 0.3333, 0.1667, 0.2151], ["Si", 0.5, 0.5, 0.2151], ["Si", 0.6667, 0.8333, 0.2151], ["Si", 0.5, 1.0, 0.2151], ["Si", 0.6667, 0.3333, 0.2151], ["Si", 0.8333, 0.6667, 0.2151], ["Si", 0.8333, 0.1667, 0.2151], ["C", 0.1667, 0.6667, 0.2286], ["C", 0.3333, 0.0, 0.2286], ["C", 0.1667, 0.1667, 0.2286], ["C", 0.3333, 0.5, 0.2286], ["C", 0.5, 0.8333, 0.2286], ["C", 0.5, 0.3333, 0.2286], ["C", 0.6667, 0.6667, 0.2286], ["C", 0.8333, 0.0, 0.2286], ["C", 0.6667, 0.1667, 0.2286], ["C", 0.8333, 0.5, 0.2286], ["C", 0.0, 0.8333, 0.2286], ["C", 0.0, 0.3333, 0.2286], ["H", 0.1667, 0.6667, 0.2514], ["H", 0.3333, 0.0, 0.2514], ["H", 0.1667, 0.1667, 0.2514], ["H", 0.3333, 0.5, 0.2514], ["H", 0.5, 0.8333, 0.2514], ["H", 0.5, 0.3333, 0.2514], ["H", 0.6667, 0.6667, 0.2514], ["H", 0.8333, 0.0, 0.2514], ["H", 0.6667, 0.1667, 0.2514], ["H", 0.8333, 0.5, 0.2514], ["H", 0.0, 0.8333, 0.2514], ["H", 0.0, 0.3333, 0.2514], ["Si", 0.6583, 0.3778, 0.7455], ["Si", 0.7085, 0.8986, 0.7391], ["Ga", 0.3943, 0.2893, 0.8497], ["N", 0.3443, 0.8913, 0.7558], ["N", 0.1911, 0.0813, 0.6617], ["O", 0.3149, 0.0556, 0.7128], ["O", 0.7638, 0.2334, 0.6767], ["O", 0.784, 0.7069, 0.7944], ["O", 0.5195, 0.6102, 0.7744], ["O", 0.5021, 0.0128, 0.9649], ["N", 0.8284, 0.1633, 0.9648], ["N", 0.4995, 0.4904, 0.6246], ["N", 0.5159, 0.268, 0.8182], ["Ga", 0.2701, 0.2288, 0.9352], ["Ga", 0.7001, 0.4276, 0.8114], ["Ga", 0.5989, 0.1477, 0.8358], ["Si", 0.5025, 0.1387, 0.8941], ["N", 0.2845, 0.7896, 0.8143], ["O", 0.0611, 0.7619, 0.7838], ["O", 0.9332, 0.0819, 0.8139], ["Si", 0.5257, 0.4474, 0.8952], ["N", 0.3383, 0.6062, 0.672], ["Si", 0.421, 0.0439, 0.7362], ["O", 0.1524, 0.0893, 0.9103], ["Si", 0.369, 0.7011, 0.904], ["O", 0.654, 0.1706, 0.909], ["O", 0.2468, 0.5959, 0.7738], ["O", 0.8429, 0.8803, 0.7244], ["Si", 0.9309, 0.0383, 0.7087], ["O", 0.0104, 0.8906, 0.827], ["O", 0.6556, 0.6785, 0.6671], ["O", 0.3954, 0.8458, 0.9203], ["O", 0.1745, 0.7676, 0.8755], ["O", 0.6446, 0.3086, 0.6189], ["Ga", 0.692, 0.1913, 0.946], ["Si", 0.6575, 0.9911, 0.635], ["Si", 0.9403, 0.6068, 0.6518], ["O", 0.1761, 0.3321, 0.6238], ["O", 0.2993, 0.4211, 0.7367], ["O", 0.4887, 0.6697, 0.9191], ["O", 0.0602, 0.4968, 0.8156], ["Si", 0.2302, 0.6127, 0.8082], ["N", 0.192, 0.5738, 0.9095], ["O", 0.6358, 0.8105, 0.9658], ["N", 0.7106, 0.9024, 0.7759], ["O", 0.8079, 0.1401, 0.6219], ["Si", 0.6495, 0.7394, 0.7932], ["O", 0.9258, 0.1062, 0.9176], ["N", 0.6832, 0.8546, 0.6224], ["O", 0.3557, 0.2999, 0.6949], ["O", 0.345, 0.6471, 0.9656], ["Ga", 0.3636, 0.741, 0.7395], ["Si", 0.3346, 0.1456, 0.6835], ["O", 0.1857, 0.8744, 0.6193], ["N", 0.5095, 0.2906, 0.8817], ["N", 0.6271, 0.9505, 0.6706], ["N", 0.5454, 0.7814, 0.7245], ["O", 0.3203, 0.6531, 0.6183], ["O", 0.7816, 0.6412, 0.6193], ["N", 0.7581, 0.4922, 0.6635], ["O", 0.3178, 0.553, 0.8264], ["N", 0.201, 0.6049, 0.7188], ["Si", 0.0757, 0.6216, 0.8931], ["O", 0.6604, 0.034, 0.8204], ["O", 0.7833, 0.3327, 0.8327], ["N", 0.9996, 0.5209, 0.6764], ["O", 0.6842, 0.5645, 0.9088], ["O", 0.9884, 0.5604, 0.6212], ["O", 0.3934, 0.395, 0.9179], ["Si", 0.3613, 0.9426, 0.9421], ["Si", 0.0349, 0.0514, 0.8364], ["Si", 0.6801, 0.0834, 0.695], ["O", 0.3246, 0.1657, 0.9661], ["O", 0.3773, 0.3307, 0.7793], ["Si", 0.2432, 0.8742, 0.7866], ["O", 0.7455, 0.4419, 0.7745], ["Si", 0.1633, 0.5268, 0.686], ["O", 0.3661, 0.1636, 0.6172], ["O", 0.5022, 0.5229, 0.9664], ["N", 0.1272, 0.3443, 0.6855], ["N", 0.4782, 0.4952, 0.8628], ["O", 0.0173, 0.5023, 0.9647], ["N", 0.7705, 0.368, 0.7222], ["O", 0.987, 0.0211, 0.9658], ["O", 0.8113, 0.1936, 0.7781], ["O", 0.8923, 0.8392, 0.9114], ["O", 0.4208, 0.7269, 0.8698], ["Si", 0.5039, 0.1635, 0.6322], ["N", 0.2725, 0.0391, 0.7915], ["O", 0.5532, 0.0623, 0.7167], ["Ga", 0.1519, 0.4836, 0.9447], ["Si", 0.2213, 0.3061, 0.7101], ["N", 0.4678, 0.0372, 0.8639], ["Ga", 0.0997, 0.1988, 0.6559], ["Ga", 0.8223, 0.8445, 0.6496], ["O", 0.4798, 0.1719, 0.6662], ["Si", 0.4587, 0.6247, 0.847], ["N", 0.8017, 0.084, 0.7212], ["Ga", 0.8678, 0.2714, 0.7432], ["Si", 0.9647, 0.1476, 0.9506], ["Si", 0.4057, 0.2003, 0.7884], ["Ga", 0.3301, 0.8586, 0.8519], ["O", 0.2186, 0.8549, 0.9625], ["O", 0.9235, 0.0289, 0.6735], ["N", 0.9733, 0.7826, 0.657], ["N", 0.139, 0.3054, 0.9591], ["Si", 0.5029, 0.6626, 0.953], ["O", 0.9599, 0.0196, 0.8677], ["O", 0.0093, 0.992, 0.6207], ["Si", 0.9385, 0.4772, 0.8379], ["N", 0.8311, 0.6716, 0.9602], ["Si", 0.1053, 0.9308, 0.6411], ["Si", 0.7853, 0.0602, 0.798], ["Si", 0.8148, 0.4012, 0.6863], ["Ga", 0.1045, 0.4741, 0.748], ["Si", 0.655, 0.5529, 0.645], ["O", 0.094, 0.1438, 0.7212], ["O", 0.593, 0.7324, 0.8257], ["Si", 0.8407, 0.6771, 0.9241], ["O", 0.6627, 0.323, 0.9648], ["N", 0.5179, 0.016, 0.6214], ["Si", 0.9851, 0.0082, 0.9013], ["O", 0.8833, 0.5951, 0.8266], ["O", 0.5087, 0.2028, 0.7567], ["O", 0.2026, 0.178, 0.8387], ["O", 0.9796, 0.4911, 0.8705], ["O", 0.9606, 0.6335, 0.9135], ["Ga", 0.5268, 0.751, 0.684], ["Si", 0.9435, 0.7508, 0.807], ["Si", 0.4431, 0.4608, 0.7565], ["O", 0.5657, 0.4552, 0.7367], ["O", 0.3813, 0.069, 0.9204], ["Ga", 0.3506, 0.5229, 0.6379]]}, "definitions": "The barrier for holes is the channel's valence edge less the insulator's, and that for electrons is the insulator's conduction edge less the channel's. By our own rule, the glass's valence edge passes over one filled level for every 20 anions, which in oxides usually puts it 0.2 to 0.7 eV under the highest, and with nitrogen can put it further. Its conduction edge passes over up to as many empty levels that are spread over fewer than ten atoms.", "run_times": ["r²SCAN and HSE06 on the channel's crystal (8 atoms): 8 s on 16 vCPUs (Intel Xeon).", "melt, quench and vibrations of the glass with PET-MAD, 6 runs (123 atoms): 2,145 to 3,449 s each on 4 vCPUs (AMD EPYC).", "r²SCAN relaxation of the glass in the DFT code, 6 runs (123 atoms): 153 to 529 s each on 16 vCPUs (AMD EPYC, Intel Xeon).", "levels of the glass in the DFT code, once with HSE06 and twice with dielectric-dependent PBE0, 6 runs (123 atoms): 252 to 461 s each on 16 vCPUs (AMD EPYC, Intel Xeon).", "melt and quench of the insulator on the channel with PET-MAD, 10 runs (301 atoms): 1,266 to 3,832 s each on 16 vCPUs (AMD EPYC, Intel Xeon).", "r²SCAN relaxation of the stack in the DFT code, 10 runs (397 atoms): 159 to 298 s each on 16 vCPUs (AMD EPYC, Intel Xeon)."]}